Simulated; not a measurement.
{"formula": "Li3PaSn2S6", "space_group": "C2/m", "property": "band gap", "method": {"name": "HSE06, without phonons or spin–orbit coupling, but for the values that name the coupling", "program": "dft", "known_error": "In our three tests on gaps that end in an empty f level, HSE06 without spin–orbit coupling lay 0 to 1.1 eV above the measured optical gap."}, "notes": ["The change that spin–orbit coupling makes to the gap is from HSE06 made self-consistent with it.", "Coordinates of k are in the reciprocal axes of the conventional cell.", "The remaining notes are on the crystal's structure and ground state.", "Few compounds of Pa have been made, so a missing competing phase is likelier than usual."], "values": {"band_gap_eV": 1.77, "gap_type": "indirect", "valence_top_at": "zone-boundary point k = (0, 1, 0)", "conduction_bottom_at": "zone-boundary point k = (0, 1, 0.5)", "least_direct_gap_eV": 1.91, "least_direct_gap_at": "zone-boundary point k = (0, 1, 0)", "band_gap_with_spin_orbit_eV": 1.68, "least_direct_gap_with_spin_orbit_eV": 1.76}, "structure": {"cell": {"a": 6.991, "b": 12.264, "c": 6.489, "beta": 110.48}, "sites": [["Li", "2a", 0, 0, 0], ["Li", "4g", 0, 0.3492, 0], ["Pa", "2d", 0, 0.5, 0.5], ["Sn", "4h", 0, 0.1693, 0.5], ["S", "4i", 0.2661, 0, 0.7445], ["S", "8j", 0.2355, 0.346, 0.753]], "relaxed_in": "r²SCAN", "starting_structure": "a calculated one from the Alexandria database"}, "ground_state": {"method": "r²SCAN", "program": "dft", "energy_above_hull_meV_per_atom": 48, "band_gap_eV": 1.04, "band_gap_with_spin_orbit_eV": 0.9, "magnetic_order": "none"}, "run_times": {"this_property": ["HSE06 single point with band energies, 2 runs (12 atoms): 48 s (20 k-points, bands at 2 k-points) and 2.3 min (80 k-points, bands at 5 k-points) on 16 vCPUs (Intel Xeon).", "HSE06+SOC single point with band energies (12 atoms, 20 k-points, bands at 2 k-points): 5.8 min on 16 vCPUs (Intel Xeon).", "Together these used 2.4 vCPU-hours."]}}